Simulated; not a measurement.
{"series": "About 7.5 foreign atoms per nm² between Mo(110) and Ru(0001)", "what_changes": "their element", "about": "These values are gathered from the members' own records, and the series may have further members that aren't given here. A pair of members is compared in the methods that have both. The methods disagree on it if two put it in opposite orders, each by more than any stated margin, and it's otherwise too close to tell if one is within that margin. Signs are counted likewise. A percentage is null where the mean size is within the margin. Agreement between methods doesn't show that they're right.", "quantities": [{"quantity": "the specific resistance at 300 K, in fΩ m²", "methods_and_checks": ["Landauer transmission at zero bias between perfect leads, by plane-wave DFT, with every method on one structure. The value is 1/G − (1/G₁ + 1/G₂)/2, where G₁ and G₂ are the ballistic conductances of the two leads alone. A join with foreign atoms is in the lowest form that was found with the conductors' faces free to rearrange, and not as a process would leave it. Leads of one conductor are aligned or twinned, so their clean join has no ordinary grain boundary and little or no resistance, whereas two conductors' has its own. Its values can differ twofold between nearly tied forms, or between repeats. This method missed its lab check. On sharp joins of 27 pairs of elemental metals, the main method differed from the resistances measured in cold, mostly sputtered multilayers by a factor of 1.8 on average, with 16 too high, and several off by over threefold. A magnet counted by a quarter of the sum of its two spins' resistances. Without the 4 pairs that mix most in those samples the mean factor was 1.6. Where two pairs' measurements differ by over 75%, it ordered them rightly 83% of the time. Through a layer of h-BN it was many orders of magnitude under the one measurement, whose transferred sheet may not have been in clean contact. We found no usable measurement for a conducting liner, a residue or a compound's join."], "members": [{"member": "C", "note": "It has 7.2 per nm². 14:15 cells of Mo:Ru, with their closest rows 11° apart and strains of up to 1.4%. From the bottom up, the repeat's layers of atoms around the C are 14 Mo / 14 Mo / 7 C / 12 Mo / 15 Ru, with 2.3, 1.4, 0.9 and 2.2 Å between their mean heights. The plane there that the fewest bonds between the leads' atoms cross has 63% as many as in the lower crystal, counting a bond as fading from 2.77 to 3.1 Å. Other forms, in r²SCAN: 1.12 (0.01 J/m² higher) and 1.15 (0.03 J/m² higher).", "r²SCAN": 1.19, "PBEsol": 1.15, "LAK": 1.25}, {"member": "Cl", "note": "It has 7.2 per nm². 14:15 cells of Mo:Ru, with their closest rows 11° apart and strains of up to 1.4%. From the bottom up, the repeat's layers of atoms around the Cl are 14 Mo / 14 Mo / 9 Mo + 2 Cl / 3 Cl / 6 Mo + 3 Ru + 2 Cl (over 0.8 Å) / 15 Ru / 15 Ru, with 2.2, 2.2, 1.2, 1.3, 2.2 and 2.1 Å between their mean heights. The plane there that the fewest bonds between the leads' atoms cross has 47% as many as in the lower crystal, counting a bond as fading from 2.77 to 3.1 Å. Other forms, in r²SCAN: 1.35 (0.05 J/m² higher) and 1.45 (0.05 J/m² higher).", "r²SCAN": 1.59, "PBEsol": 1.52, "LAK": 1.68}, {"member": "F", "note": "It has 7.2 per nm². 14:15 cells of Mo:Ru, with their closest rows 11° apart and strains of up to 1.4%. From the bottom up, the repeat's layers of atoms around the F are 14 Mo / 14 Mo / 1 F / 9 Mo + 6 F / 15 Ru / 15 Ru, with 2.2, 1.2, 1.0, 2.3 and 2.1 Å between their mean heights. The plane there that the fewest bonds between the leads' atoms cross has 62% as many as in the lower crystal, counting a bond as fading from 2.77 to 3.1 Å. Other forms, in r²SCAN: 1.1 (0.01 J/m² higher) and 1.14 (0.01 J/m² higher).", "r²SCAN": 1.14, "PBEsol": 1.09, "LAK": 1.19}, {"member": "N", "note": "It has 7.2 per nm². 14:15 cells of Mo:Ru, with their closest rows 11° apart and strains of up to 1.4%. From the bottom up, the repeat's layers of atoms around the N are 14 Mo / 14 Mo / 7 N / 15 Mo / 15 Ru, with 2.3, 1.3, 1.3 and 2.2 Å between their mean heights. The plane there that the fewest bonds between the leads' atoms cross has 38% as many as in the lower crystal, counting a bond as fading from 2.77 to 3.1 Å. Other forms, in r²SCAN: 1.2 (0.01 J/m² higher) and 1.23 (0.02 J/m² higher).", "r²SCAN": 1.17, "PBEsol": 1.1, "LAK": 1.25}, {"member": "O", "note": "It has 7.2 per nm². 14:15 cells of Mo:Ru, with their closest rows 11° apart and strains of up to 1.4%. From the bottom up, the repeat's layers of atoms around the O are 14 Mo / 14 Mo / 7 O / 15 Mo / 15 Ru, with 2.2, 1.5, 1.3 and 2.2 Å between their mean heights. The plane there that the fewest bonds between the leads' atoms cross has 25% as many as in the lower crystal, counting a bond as fading from 2.77 to 3.1 Å. Other forms, in r²SCAN: 1.37 (0.01 J/m² higher) and 1.44 (0.01 J/m² higher).", "r²SCAN": 1.47, "PBEsol": 1.37, "LAK": 1.58}], "agreement": {"margin": 0.02, "all methods": {"on_each_member's_sign": {"agree": 5, "disagree": 0}, "on_each_pair's_order": {"agree": 8, "disagree": 0, "too_close_to_tell": 2}}, "PBEsol against r²SCAN": {"on_each_member's_sign": {"agree": 5, "disagree": 0}, "on_each_pair's_order": {"agree": 8, "disagree": 0, "too_close_to_tell": 2}, "mean_difference": -0.066, "mean_absolute_difference_as_percent_of_the_mean_size": 5.0, "mean_absolute_difference_in_changes_between_members_as_percent_of_their_mean_size": 11.7}, "LAK against r²SCAN": {"on_each_member's_sign": {"agree": 5, "disagree": 0}, "on_each_pair's_order": {"agree": 9, "disagree": 0, "too_close_to_tell": 1}, "mean_difference": 0.078, "mean_absolute_difference_as_percent_of_the_mean_size": 5.9, "mean_absolute_difference_in_changes_between_members_as_percent_of_their_mean_size": 12.5}}}, {"quantity": "the least work of separation that was found, with the foreign atoms free to take either face, in J/m²", "methods_and_checks": ["Plane-wave DFT, at 0 K, with the other methods as single points. A join with foreign atoms is in the lowest form that was found with the conductors' faces free to rearrange, and not as a process would leave it. Leads of one conductor are aligned or twinned, so their clean join has no ordinary grain boundary and little or no resistance, whereas two conductors' has its own. Its values can differ twofold between nearly tied forms, or between repeats. The work of separation is the least that was found for a cut at the join, with the foreign atoms free to take any place on either face, so a fast crack may need more. The leads' atoms only relax after each such move, though that can rebuild a face. None comes from or goes to the bulk on parting, so the faces keep any vacancies of the join. Works of adhesion missed our lab check, on 12 similar pairs, nearly all with Cu. Clean cells at 0 K differed from the measurements, most of which were made hot, by 99% of their size on average (10 too high)."], "members": [{"member": "C", "note": "It has 7.2 per nm². 14:15 cells of Mo:Ru, with their closest rows 11° apart and strains of up to 1.4%. From the bottom up, the repeat's layers of atoms around the C are 14 Mo / 14 Mo / 7 C / 12 Mo / 15 Ru, with 2.3, 1.4, 0.9 and 2.2 Å between their mean heights. The plane there that the fewest bonds between the leads' atoms cross has 63% as many as in the lower crystal, counting a bond as fading from 2.77 to 3.1 Å. On parting, 3 Mo of the leads moved by over 1 Å (up to 1.3), and the work includes whatever that rebuilding gains.", "r²SCAN": 4.53, "PBEsol": 4.91, "RPBE": 3.82}, {"member": "Cl", "note": "It has 7.2 per nm². 14:15 cells of Mo:Ru, with their closest rows 11° apart and strains of up to 1.4%. From the bottom up, the repeat's layers of atoms around the Cl are 14 Mo / 14 Mo / 9 Mo + 2 Cl / 3 Cl / 6 Mo + 3 Ru + 2 Cl (over 0.8 Å) / 15 Ru / 15 Ru, with 2.2, 2.2, 1.2, 1.3, 2.2 and 2.1 Å between their mean heights. The plane there that the fewest bonds between the leads' atoms cross has 47% as many as in the lower crystal, counting a bond as fading from 2.77 to 3.1 Å.", "r²SCAN": 2.04, "PBEsol": 2.33, "RPBE": 1.4}, {"member": "F", "note": "It has 7.2 per nm². 14:15 cells of Mo:Ru, with their closest rows 11° apart and strains of up to 1.4%. From the bottom up, the repeat's layers of atoms around the F are 14 Mo / 14 Mo / 1 F / 9 Mo + 6 F / 15 Ru / 15 Ru, with 2.2, 1.2, 1.0, 2.3 and 2.1 Å between their mean heights. The plane there that the fewest bonds between the leads' atoms cross has 62% as many as in the lower crystal, counting a bond as fading from 2.77 to 3.1 Å. On parting, 3 Mo of the leads moved by over 1 Å (up to 1.7), and the work includes whatever that rebuilding gains.", "r²SCAN": 2.53, "PBEsol": 2.61, "RPBE": 1.8}, {"member": "N", "note": "It has 7.2 per nm². 14:15 cells of Mo:Ru, with their closest rows 11° apart and strains of up to 1.4%. From the bottom up, the repeat's layers of atoms around the N are 14 Mo / 14 Mo / 7 N / 15 Mo / 15 Ru, with 2.3, 1.3, 1.3 and 2.2 Å between their mean heights. The plane there that the fewest bonds between the leads' atoms cross has 38% as many as in the lower crystal, counting a bond as fading from 2.77 to 3.1 Å. On parting, 8 Mo of the leads moved by over 1 Å (up to 1.9), and the work includes whatever that rebuilding gains.", "r²SCAN": 3.85, "PBEsol": 4.34, "RPBE": 3.08}, {"member": "O", "note": "It has 7.2 per nm². 14:15 cells of Mo:Ru, with their closest rows 11° apart and strains of up to 1.4%. From the bottom up, the repeat's layers of atoms around the O are 14 Mo / 14 Mo / 7 O / 15 Mo / 15 Ru, with 2.2, 1.5, 1.3 and 2.2 Å between their mean heights. The plane there that the fewest bonds between the leads' atoms cross has 25% as many as in the lower crystal, counting a bond as fading from 2.77 to 3.1 Å.", "r²SCAN": 2.77, "PBEsol": 2.92, "RPBE": 1.95}], "agreement": {"margin": 0.05, "all methods": {"on_each_member's_sign": {"agree": 5, "disagree": 0}, "on_each_pair's_order": {"agree": 10, "disagree": 0}}, "PBEsol against r²SCAN": {"on_each_member's_sign": {"agree": 5, "disagree": 0}, "on_each_pair's_order": {"agree": 10, "disagree": 0}, "mean_difference": 0.278, "mean_absolute_difference_as_percent_of_the_mean_size": 8.8, "mean_absolute_difference_in_changes_between_members_as_percent_of_their_mean_size": 16.7}, "RPBE against r²SCAN": {"on_each_member's_sign": {"agree": 5, "disagree": 0}, "on_each_pair's_order": {"agree": 10, "disagree": 0}, "mean_difference": -0.734, "mean_absolute_difference_as_percent_of_the_mean_size": 23.3, "mean_absolute_difference_in_changes_between_members_as_percent_of_their_mean_size": 6.7}}}]}